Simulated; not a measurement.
{"film": "amorphous Ga–Zn oxide (Ga:Zn = 1:1)", "defect": "an oxygen vacancy", "method": "Plane-wave PAW DFT in VASP 6.6.1, with the potentials In_d, Ga_d_GW, Zn, O and H, at 450 eV, in a periodic amorphous cell of about 72 metal atoms, made self-consistent at the one k-point (¼, ¼, ¼). Each run begins with a rough one in PBEsol, which in a charged cell gives a BRMIX warning, as it starts from neutral atoms. Every run is a single point at a structure that r²SCAN relaxed in our DFT code, in a cell that a learned potential had quenched. A defect's structure is a minimum from a search about one site. It needn't be the lowest there, nor its charge the stable one. The cell has one defect for about 100 O, and a uniform background cancels any charge. Its O are matched to the perfect film's by the least movement, which also names any vacant site, and a distance from the defect is from the nearest of that site and its H. The O K edge is the absorption of X-rays by one O's 1s electron, in the dipole approximation, as the mean of three polarisations. The cell is made self-consistent, without spin, with a whole 1s electron or half of one taken from that O and from the cell, in the meta-GGA r²SCAN or LAK. With that density held, the empty levels are found at four special k-points. A line's energy is its level, plus the cost in total energy of the whole hole in the same functional, plus one constant for each method, which puts crystalline ZnO's highest peak at 537.6 eV, the median of seven published spectra, which span 1.1 eV. Lines are Gaussians, 1 eV wide at half height, and there are no vibrations or excitations of a second electron. Everything is for 528 to 548 eV. The edge is where the cross-section first reaches 0.25 Mb, the mean energy is weighted by it, and a peak is a maximum that stands out by 3% of the highest. An initial-state shift is the depth of r²SCAN's 1s level with no hole, less the mean in the perfect cell. For that, the levels of the half of the atoms that lie furthest from the defect are aligned with the perfect cell's. The O is the hydroxyl's, or at a vacancy the one within 4 Å whose level the vacancy changes most, up or down. It's compared with the O at the same site of the perfect film. A film's spectrum would be the mean over all its O. In, Ga and Zn count as bonded to O within 2.65, 2.35 and 2.5 Å, and to H within 2.45, 2.2 and 2.25, and H to O within 1.3.", "film's_making": "The film is modelled by 8 cubic, periodic and stoichiometric cells of 162 atoms, with no surface and no hydrogen of their own. A learned potential cooled each from a melt, at 10 K/ps from 1,900 to 700 K, at no pressure. r²SCAN relaxed the cells to zero pressure, though a cube keeps a shear stress of about 1 GPa, and aged them: it put a vacancy (neutral, and +2) or a proton at each O, or a hydride beside each metal atom, relaxed, undid that and relaxed again, and kept any form that was over 0.04 eV lower with no O–O or metal–metal bond. A wider search can still find lower ones. A sputtered or ALD film isn't made so, and its structure may differ.", "known_errors": "At three sites in r²SCAN with a whole hole, a 3×3×3 mesh in place of the four k-points changed the cross-section by 1% on average, and moved the edge and peaks by at most 0.1 eV, though a faint peak can come or go. No larger cell was tried, and no second code has repeated a spectrum.", "lab_check": "Six measured peaks of crystalline β-Ga₂O₃, In₂O₃ and Mg(OH)₂ were compared with our nearest ones. On the scale that we had fixed beforehand, from the highest peaks of ZnO and MgO, r²SCAN's with a whole hole were 1.0 eV off on average, or 30% of the peaks' spacing, which misses our bar of 15%. That matched different peaks of MgO, so after seeing the spectra we set the scale here on ZnO alone. On it the miss is 0.5 eV (15%) with a whole hole in either functional, which is no fresh test. Half a hole does as well on the oxides, but gives no separate first peak in the hydroxide. The heights weren't checked, and we found no measured spectrum of a film like these or of a defect.", "series": "O K edges: oxygen vacancies in amorphous Ga–Zn oxide (Ga:Zn = 1:1)", "cell": {"name": "cell 7, site 87", "atoms_with_no_defect": "Ga36 Zn36 O90", "side_Å": 12.69, "film's_density_g/cm³": 5.17}, "charge": "0", "metals_about_the_vacant_site_in_the_perfect_film": "GaZn2", "atoms_within_4_Å_of_the_defect_or_described_below,_by_their_numbers_in_this_cell,_xyz_in_Å": "the vacant site: 0.00 0.00 0.00; Ga 22: -0.12 -0.07 -1.44; Zn 44: -1.07 0.96 0.54; Zn 51: 0.42 -1.05 1.42; O 119: 1.50 0.14 -2.32; O 103: 0.19 -2.75 0.43; O 98: 2.31 -1.38 0.94; O 132: -0.12 -1.83 -2.22; O 100: -1.42 0.89 -2.47; O 102: -3.01 0.50 -0.01; O 139: -0.85 3.04 0.32; O 121: -1.48 1.53 2.36; O 127: 1.99 0.76 2.45; Ga 4: -0.90 -2.96 -1.02; O 114: -0.76 -1.24 2.93; Ga 35: 3.20 0.19 1.12; Ga 17: 1.99 -2.88 -0.06; Ga 13: 2.67 1.55 -1.99; O 145: 1.46 2.95 -1.76; Ga 11: -3.19 0.80 -1.87; O 125: 3.53 1.35 -0.33; O 116: -2.65 -2.69 -0.64; Ga 3: 1.70 -1.58 -3.12; Zn 54: 0.92 3.82 -0.10; Ga 15: -1.19 0.41 3.77", "O": "atom 100", "is": "the most changed O within 4 Å", "neighbours_(and_how_many_O_each_metal_has)": "Ga at 1.87 Å (4 O), Ga at 1.89 Å (4 O), Ga at 1.91 Å (3 O)", "from_the_defect_Å": 2.98, "in_the_perfect_film": "Ga at 1.85 Å (4 O), Ga at 1.88 Å (4 O), Ga at 1.91 Å (4 O)", "moved_from_there_Å": 0.02, "initial-state_shift_in_r²SCAN_eV": 0.42, "of_which_the_change_from_the_perfect_film_eV": -0.36, "absorption_in_the_perfect_film": {"cross-section_in_Mb_at_every_0.5_eV_from_528_eV": {"r²SCAN, whole hole": "0.00 0.00 0.00 0.00 0.00 0.00 0.00 0.00 0.01 0.05 0.14 0.32 0.60 0.92 1.13 1.26 1.27 1.19 1.19 1.28 1.23 0.95 0.72 0.60 0.52 0.48 0.41 0.36 0.31 0.31 0.33 0.35 0.33 0.31 0.30 0.27 0.26 0.27 0.31 0.34 0.33", "r²SCAN, half a hole": "0.00 0.00 0.00 0.00 0.00 0.00 0.00 0.00 0.03 0.08 0.16 0.27 0.43 0.61 0.78 0.95 1.06 1.16 1.30 1.56 1.70 1.48 1.19 0.89 0.74 0.70 0.63 0.51 0.44 0.44 0.46 0.44 0.41 0.39 0.35 0.32 0.30 0.34 0.37 0.36 0.34", "LAK, whole hole": "0.00 0.00 0.00 0.00 0.00 0.00 0.00 0.00 0.02 0.07 0.16 0.33 0.60 0.88 1.10 1.28 1.28 1.17 1.16 1.24 1.17 0.89 0.66 0.55 0.50 0.47 0.40 0.35 0.31 0.30 0.33 0.35 0.33 0.31 0.30 0.26 0.25 0.26 0.30 0.34 0.32"}, "peaks_in_eV_(and_Mb)": {"r²SCAN, whole hole": "535.8 (1.28), 537.6 (1.29), 543.4 (0.35)", "r²SCAN, half a hole": "537.9 (1.70)", "LAK, whole hole": "535.7 (1.31), 537.6 (1.24), 543.4 (0.35)"}, "edge_eV": {"r²SCAN, whole hole": 533.33, "r²SCAN, half a hole": 533.41, "LAK, whole hole": 533.29}, "mean_energy_eV": {"r²SCAN, whole hole": 538.68, "r²SCAN, half a hole": 539.19, "LAK, whole hole": 538.65}}, "absorption_with_the_defect": {"cross-section_in_Mb_at_every_0.5_eV_from_528_eV": {"r²SCAN, whole hole": "0.00 0.00 0.00 0.00 0.00 0.00 0.00 0.01 0.05 0.17 0.38 0.61 0.74 0.77 0.81 0.83 0.84 1.00 1.26 1.40 1.29 1.02 0.81 0.67 0.57 0.47 0.43 0.39 0.37 0.38 0.37 0.32 0.30 0.33 0.32 0.28 0.26 0.28 0.31 0.32 0.33", "r²SCAN, half a hole": "0.00 0.00 0.00 0.00 0.00 0.00 0.01 0.03 0.11 0.25 0.42 0.50 0.52 0.59 0.68 0.71 0.75 0.94 1.25 1.47 1.52 1.46 1.26 1.00 0.82 0.73 0.63 0.55 0.54 0.53 0.45 0.39 0.41 0.41 0.36 0.32 0.32 0.34 0.35 0.35 0.38", "LAK, whole hole": "0.00 0.00 0.00 0.00 0.00 0.00 0.00 0.01 0.06 0.19 0.40 0.61 0.70 0.73 0.81 0.83 0.86 1.03 1.24 1.33 1.20 0.96 0.77 0.63 0.54 0.46 0.41 0.38 0.35 0.37 0.36 0.31 0.30 0.32 0.31 0.27 0.25 0.27 0.30 0.32 0.33"}, "peaks_in_eV_(and_Mb)": {"r²SCAN, whole hole": "537.5 (1.40)", "r²SCAN, half a hole": "537.9 (1.52)", "LAK, whole hole": "537.4 (1.33)"}, "edge_eV": {"r²SCAN, whole hole": 532.7, "r²SCAN, half a hole": 532.49, "LAK, whole hole": 532.65}, "mean_energy_eV": {"r²SCAN, whole hole": 538.72, "r²SCAN, half a hole": 539.15, "LAK, whole hole": 538.68}}, "change_from_the_perfect_film_eV": {"edge": {"r²SCAN, whole hole": -0.63, "r²SCAN, half a hole": -0.92, "LAK, whole hole": -0.64}, "mean energy": {"r²SCAN, whole hole": 0.04, "r²SCAN, half a hole": -0.05, "LAK, whole hole": 0.03}}, "run_times": ["r²SCAN ground state, with core levels and field gradients, in VASP, 2 runs (161 to 162 atoms): 580 to 645 s each on 16 vCPUs (AMD EPYC, Intel Xeon).", "r²SCAN single point with a core hole, and its absorption at that density, in VASP, 2 runs (161 to 162 atoms): 1,752 to 2,212 s each on 16 vCPUs (AMD EPYC, Intel Xeon).", "r²SCAN single point with half a core hole, and its absorption at that density, in VASP, 2 runs (161 to 162 atoms): 1,634 to 1,728 s each on 16 vCPUs (AMD EPYC).", "LAK single point with a core hole, and its absorption at that density, in VASP, 2 runs (161 to 162 atoms): 1,098 to 2,594 s each on 16 vCPUs (AMD EPYC, Intel Xeon).", "LAK ground state, with core levels and field gradients, in VASP, 2 runs (161 to 162 atoms): 380 to 828 s each on 16 vCPUs (AMD EPYC)."]}